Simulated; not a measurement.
{"formula": "KFeHfS3", "space_group": "P2_1/m", "property": "magnetocrystalline anisotropy and orbital moments", "method": {"name": "r²SCAN with spin–orbit coupling, by second variation with a local stand-in for r²SCAN's exchange–correlation kernel in the spins' response", "program": "dft", "known_error": "On insulators with first-row d³ or high-spin d⁵ ions in our tests, it missed the measured anisotropy by up to 0.35 meV per magnetic atom."}, "notes": ["These values belong to the calculated collinear order, which may well not be the real one, and another order would have others.", "In the calculated order, spins are opposed in all of the Fe–Fe pairs at 2.74 Å and in none at 3.71 Å. The real crystal's pattern can be another.", "Orbital moments are means over a site's atoms, within atomic spheres, in second variation, and positive where parallel to the atom's spin.", "With so heavy an element, second variation can be a third off a self-consistent result.", "The finest k-mesh has 560 points, with 149 empty bands and a smearing of 0.05 eV.", "The anisotropy is for 0 K, and includes the dipolar energy. We haven't tested the orbital moments against measurements.", "An element's sites are numbered as they come in the structure.", "The remaining notes are on the crystal's structure and ground state.", "r²SCAN's large moments can open a gap in a chalcogenide or pnictide of Fe, Co or Ni that is really a metal, as FeSe is, though a real gap may also be over twice as wide.", "r²SCAN can choose the wrong magnetic order, or give one to a crystal that really has none.", "r²SCAN puts the magnetic metals Cr, Fe and Co too low in energy beside many of their compounds, so this crystal's energy above the hull may be too high."], "caution": "Some of these results are doubtful; see the notes after them.", "structure": {"cell": {"a": 8.456, "b": 3.714, "c": 9.185, "beta": 112.38}, "sites": [["K", "2e", 0.2238, 0.25, 0.246], ["Fe", "2e", 0.0928, 0.25, 0.6089], ["Hf", "2e", 0.6899, 0.25, 0.1596], ["S", "2e", 0.1176, 0.25, 0.8678], ["S", "2e", 0.5299, 0.25, 0.8522], ["S", "2e", 0.792, 0.25, 0.4653]], "relaxed_in": "r²SCAN", "starting_structure": "a calculated one from the Alexandria database"}, "values": {"anisotropy_constant_MJ_per_m3": 0.068, "anisotropy_energy_meV_per_magnetic_atom": 0.056, "easy_axis": "[1 0 0.21]", "hard_axis": "[0.19 0 1]", "direction_is_clear_of_the_known_error": false, "orbital_moments_μB": {"spins along [1 0 0.21]": {"Fe": 0.073, "Hf": -0.019, "S3": -0.003}, "spins along b": {"Fe": 0.071, "Hf": -0.016, "S3": 0.001}}}, "ground_state": {"method": "r²SCAN", "program": "dft", "energy_above_hull_meV_per_atom": 23, "magnetic_order": "antiferromagnetic"}, "notes_on_the_results": {"notes": ["Spin–orbit coupling is added to the collinear state by second variation. In r²SCAN the spin moments within atomic spheres are Fe ±2.61, Hf ±0.10 μB. Without spin–orbit coupling, and on a rough k-mesh, the gap is about 0.4 eV.", "The easiest direction comes out as [1 0 0.21]. Spins along b cost 0.056 meV per magnetic atom more, and along [0.19 0 1], the hardest, 0.976. The barrier between the first two is K = 0.068 MJ/m³. In our tests on insulators semilocal functionals have missed by as much as this K, so which direction is easiest is in some doubt.", "In meV per magnetic atom, the energy along b less that along [1 0 0.21] is made of +0.063 from spin–orbit coupling in second variation and −0.007 from the dipolar fields of every atom's moment, an anion's too (without a sample's shape). Half the change in each element's spin–orbit energy is K +0.000, Fe +0.015, Hf +0.066, S −0.011. That splits what two elements cause together equally between them, and would add up to the first part if second order were exact."]}, "run_times": {"this_property": ["r²SCAN single point with force-theorem magnetic anisotropy, 2 runs (12 atoms, 70 k-points, spin-polarised): 1.8 min and 5.8 min (560-point k-mesh for the non-self-consistent bands) on 16 vCPUs (Intel Xeon).", "pymatgen, Ewald sums of magnetic dipoles: 1 s on 4 vCPUs (AMD EPYC).", "Together these used 2.0 vCPU-hours."]}}